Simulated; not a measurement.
{"series": "Ions by the loss of Me from HfCp₄₋ₙMeₙ, in the gas", "what_changes": "the number of Cp ligands that Me replaces, n", "about": "These values are gathered from the members' own records, and the series may have further members that aren't given here. A pair of members is compared in the methods that have both. The methods disagree on it if two put it in opposite orders, each by more than any stated margin, and it's otherwise too close to tell if one is within that margin. Signs are counted likewise. A percentage is null where the mean size is within the margin. Agreement between methods doesn't show that they're right.", "quantities": [{"quantity": "the threshold at 0 K of dissociative attachment, with the electron on what is lost, in eV", "methods_and_checks": ["A threshold is the least energy that an electron has to bring for the parts at rest, with no barrier or resonance calculated, and a negative one means that the step gives out energy. Single points in PySCF, in a triple-zeta basis with diffuse functions (quadruple zeta for CCSD(T)), on ωB97X-D3(BJ) structures, with a shared spin–orbit shift and, unless the value is vertical, zero-point energy. A member may never have been made. Each ion has the lowest form that any start reached. Other isomers weren't searched for, and may lie lower. Thresholds of attachment aren't checked against measurements."], "members": [{"member": "e⁻ + HfCp2Me2 → HfCp2Me + CH3⁻", "ωB97M-V": 2.9, "PBE0-D3(BJ)": 2.87, "r²SCAN-D4": 2.81, "B2GP-PLYP-D3(BJ)": 2.96}, {"member": "e⁻ + HfCpMe3 → HfCpMe2 + CH3⁻", "ωB97M-V": 3.37, "PBE0-D3(BJ)": 3.35, "r²SCAN-D4": 3.3, "B2GP-PLYP-D3(BJ)": 3.41}, {"member": "e⁻ + HfMe4 → HfMe3 + CH3⁻", "ωB97M-V": 3.53, "PBE0-D3(BJ)": 3.5, "r²SCAN-D4": 3.44, "B2GP-PLYP-D3(BJ)": 3.55, "CCSD(T)": 3.45}], "agreement": {"margin": 0.05, "all methods": {"on_each_member's_sign": {"agree": 3, "disagree": 0}, "on_each_pair's_order": {"agree": 3, "disagree": 0}}, "PBE0-D3(BJ) against ωB97M-V": {"on_each_member's_sign": {"agree": 3, "disagree": 0}, "on_each_pair's_order": {"agree": 3, "disagree": 0}, "mean_difference": -0.0267, "mean_absolute_difference_as_percent_of_the_mean_size": 0.8, "mean_absolute_difference_in_changes_between_members_as_percent_of_their_mean_size": 1.6}, "r²SCAN-D4 against ωB97M-V": {"on_each_member's_sign": {"agree": 3, "disagree": 0}, "on_each_pair's_order": {"agree": 3, "disagree": 0}, "mean_difference": -0.0833, "mean_absolute_difference_as_percent_of_the_mean_size": 2.6, "mean_absolute_difference_in_changes_between_members_as_percent_of_their_mean_size": 3.2}, "B2GP-PLYP-D3(BJ) against ωB97M-V": {"on_each_member's_sign": {"agree": 3, "disagree": 0}, "on_each_pair's_order": {"agree": 3, "disagree": 0}, "mean_difference": 0.04, "mean_absolute_difference_as_percent_of_the_mean_size": 1.2, "mean_absolute_difference_in_changes_between_members_as_percent_of_their_mean_size": 6.3}}}, {"quantity": "the threshold at 0 K of dissociative ionisation, in eV", "methods_and_checks": ["A threshold is the least energy that an electron has to bring for the parts at rest, with no barrier or resonance calculated, and a negative one means that the step gives out energy. Single points in PySCF, in a triple-zeta basis with diffuse functions (quadruple zeta for CCSD(T)), on ωB97X-D3(BJ) structures, with a shared spin–orbit shift and, unless the value is vertical, zero-point energy. A member may never have been made. Each ion has the lowest form that any start reached. Other isomers weren't searched for, and may lie lower. The check that follows covers only the members that are marked as within it. On 16 measured thresholds of dissociative ionisation (of halomethanes, three hydrides and three carbonyls), ωB97M-V is off by a mean of 0.25 eV (2.1%), which passes the limit of 3% that was set beforehand, as do its trends."], "members": [{"member": "e⁻ + HfCp2Me2 → HfCp2Me⁺ + CH3 + 2 e⁻", "ωB97M-V": 8.51, "PBE0-D3(BJ)": 8.39, "r²SCAN-D4": 8.37, "B2GP-PLYP-D3(BJ)": 8.47}, {"member": "e⁻ + HfCpMe3 → HfCpMe2⁺ + CH3 + 2 e⁻", "ωB97M-V": 9.35, "PBE0-D3(BJ)": 9.17, "r²SCAN-D4": 9.13, "B2GP-PLYP-D3(BJ)": 9.28}, {"member": "e⁻ + HfMe4 → HfMe3⁺ + CH3 + 2 e⁻", "ωB97M-V": 9.77, "PBE0-D3(BJ)": 9.6, "r²SCAN-D4": 9.5, "B2GP-PLYP-D3(BJ)": 9.68, "CCSD(T)": 9.77}], "agreement": {"margin": 0.05, "all methods": {"on_each_member's_sign": {"agree": 3, "disagree": 0}, "on_each_pair's_order": {"agree": 3, "disagree": 0}}, "PBE0-D3(BJ) against ωB97M-V": {"on_each_member's_sign": {"agree": 3, "disagree": 0}, "on_each_pair's_order": {"agree": 3, "disagree": 0}, "mean_difference": -0.157, "mean_absolute_difference_as_percent_of_the_mean_size": 1.7, "mean_absolute_difference_in_changes_between_members_as_percent_of_their_mean_size": 4.8}, "r²SCAN-D4 against ωB97M-V": {"on_each_member's_sign": {"agree": 3, "disagree": 0}, "on_each_pair's_order": {"agree": 3, "disagree": 0}, "mean_difference": -0.21, "mean_absolute_difference_as_percent_of_the_mean_size": 2.3, "mean_absolute_difference_in_changes_between_members_as_percent_of_their_mean_size": 10.3}, "B2GP-PLYP-D3(BJ) against ωB97M-V": {"on_each_member's_sign": {"agree": 3, "disagree": 0}, "on_each_pair's_order": {"agree": 3, "disagree": 0}, "mean_difference": -0.0667, "mean_absolute_difference_as_percent_of_the_mean_size": 0.7, "mean_absolute_difference_in_changes_between_members_as_percent_of_their_mean_size": 4.0}}}, {"quantity": "the threshold at 0 K of dissociative attachment, with the electron on what remains, in eV", "methods_and_checks": ["A threshold is the least energy that an electron has to bring for the parts at rest, with no barrier or resonance calculated, and a negative one means that the step gives out energy. Single points in PySCF, in a triple-zeta basis with diffuse functions (quadruple zeta for CCSD(T)), on ωB97X-D3(BJ) structures, with a shared spin–orbit shift and, unless the value is vertical, zero-point energy. A member may never have been made. Each ion has the lowest form that any start reached. Other isomers weren't searched for, and may lie lower. Thresholds of attachment aren't checked against measurements."], "members": [{"member": "e⁻ + HfCp2Me2 → HfCp2Me⁻ + CH3", "ωB97M-V": 2.86, "PBE0-D3(BJ)": 2.68, "r²SCAN-D4": 2.52, "B2GP-PLYP-D3(BJ)": 2.69}, {"member": "e⁻ + HfCpMe3 → HfCpMe2⁻ + CH3", "ωB97M-V": 3.17, "PBE0-D3(BJ)": 3.03, "r²SCAN-D4": 2.92, "B2GP-PLYP-D3(BJ)": 2.98}, {"member": "e⁻ + HfMe4 → HfMe3⁻ + CH3", "ωB97M-V": 3.16, "PBE0-D3(BJ)": 3.05, "r²SCAN-D4": 2.96, "B2GP-PLYP-D3(BJ)": 2.97, "CCSD(T)": 2.82}], "agreement": {"margin": 0.05, "all methods": {"on_each_member's_sign": {"agree": 3, "disagree": 0}, "on_each_pair's_order": {"agree": 2, "disagree": 0, "too_close_to_tell": 1}}, "PBE0-D3(BJ) against ωB97M-V": {"on_each_member's_sign": {"agree": 3, "disagree": 0}, "on_each_pair's_order": {"agree": 2, "disagree": 0, "too_close_to_tell": 1}, "mean_difference": -0.143, "mean_absolute_difference_as_percent_of_the_mean_size": 4.7, "mean_absolute_difference_in_changes_between_members_as_percent_of_their_mean_size": 22.6}, "r²SCAN-D4 against ωB97M-V": {"on_each_member's_sign": {"agree": 3, "disagree": 0}, "on_each_pair's_order": {"agree": 2, "disagree": 0, "too_close_to_tell": 1}, "mean_difference": -0.263, "mean_absolute_difference_as_percent_of_the_mean_size": 8.6, "mean_absolute_difference_in_changes_between_members_as_percent_of_their_mean_size": 45.2}, "B2GP-PLYP-D3(BJ) against ωB97M-V": {"on_each_member's_sign": {"agree": 3, "disagree": 0}, "on_each_pair's_order": {"agree": 2, "disagree": 0, "too_close_to_tell": 1}, "mean_difference": -0.183, "mean_absolute_difference_as_percent_of_the_mean_size": 6.0, "mean_absolute_difference_in_changes_between_members_as_percent_of_their_mean_size": 6.5}}}]}